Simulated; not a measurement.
{"formula": "Mg2HgCdSe4", "space_group": "I-42m", "property": "point defect", "of": {"defect": "Se vacancy"}, "method": {"name": "r²SCAN+rVV10 supercell at one k-point, searched from several starting structures in PBEsol, corrected for its size, and set against HSE06's band edges", "program": "VASP 6.6.1, with our DFT code for the band edges and the permittivity, and pydefect 0.10.1 for the correction", "known_error": "Seven anion vacancies' levels were 0.6 eV from measured ones on average; formation energies were 0.5 eV off for Schottky and Frenkel pairs, nearly all in halides, and a like calculation of neutral oxygen vacancies was 0.8 eV off."}, "notes": ["Charges from +2 to 0 were calculated, in a supercell of 48 atoms whose images lie 11.3 Å apart. There, at one mean-value k-point, away from Γ, VASP relaxed eight defect structures with PBEsol, and then, with r²SCAN+rVV10, the best at each charge that the defect held. A relaxation stops, often at its first step in the second functional, once it is predicted to gain under 4 meV more in the first or 8 meV in the second, and that gain is counted. One that runs out of steps may have up to 50 meV left. The size correction (after Kumagai and Oba) uses a static permittivity of 9.5 to 10.3 by axis.", "Only the nearest neighbours are listed, so longer bonds may be left out.", "The remaining notes are on the crystal's structure and ground state.", "The gap in r²SCAN+rVV10 is typically 20 to 30% too narrow, by our tests.", "With spin–orbit coupling a gap in r²SCAN+rVV10 is usually too narrow, so it needn't be nearer the real one than the gap without."], "caution": "Some of these results are doubtful; see the notes after them.", "structure": {"cell": {"a": 6.047, "c": 11.946}, "sites": [["Mg", "4d", 0, 0.5, 0.25], ["Hg", "2a", 0, 0, 0], ["Cd", "2b", 0, 0, 0.5], ["Se", "8i", 0.2481, 0.2481, 0.3686]], "relaxed_in": "r²SCAN+rVV10", "starting_structure": "a calculated one from the Alexandria database"}, "values": {"host_band_gap_eV": 1.98, "stable_charges": [2, 0], "further_charges_may_be_stable": true, "transition_levels": [{"charges": "+2/0", "above_valence_band_eV": 0.91, "below_conduction_band_eV": 1.07}], "formation_energy_with_fermi_level_at_valence_band_top_eV": {"+2": 0.26, "0": 2.07}, "formation_energy_with_fermi_level_in_mid_gap_eV": 2.07, "growth_for_these_energies": {"favours_the_defect": "most", "chemical_potentials_from_elements_at_0_K_eV": {"Se": -0.51}, "in_equilibrium_with": ["the phases into which the crystal would decompose, in its place", "elemental Hg", "solid HgSe from the Materials Project"]}, "opposite_growth": {"chemical_potentials_from_elements_at_0_K_eV": {"Se": -0.07}, "in_equilibrium_with": ["the phases into which the crystal would decompose, in its place", "solid MgSe from the Materials Project", "solid MgSe₂ from the Materials Project"], "adds_to_formation_energy_eV": 0.44}}, "ground_state": {"method": "r²SCAN+rVV10", "program": "our DFT code", "energy_above_hull_meV_per_atom": 26, "magnetic_order": "none"}, "notes_on_the_results": {"notes": ["Aligned by the mean electrostatic potential, HSE06's valence-band top lies 0.29 eV below r²SCAN+rVV10's, and its conduction-band bottom 0.20 eV above r²SCAN+rVV10's, whose gap is 1.49 eV with the supercell's settings. These values leave out spin–orbit coupling, which narrows the ground state's gap by 0.11 eV. Unless it is said below, a deep level stays put while those edges move, so its depth changes by that edge's shift.", "The level (+2/0) takes more than one electron at once (negative U), and there the charge +1 lies 0.40 eV higher with its electron self-trapped (and its self-interaction taken out).", "At a charge of +2, its 2 nearest Mg (at first 2.56 Å away) move about 0.6 Å outwards, its nearest Cd (at first 2.64 Å away) moves about 0.6 Å outwards, and its nearest Hg (at first 2.67 Å away) moves about 0.65 Å outwards. At a charge of 0, one Hg atom nearby moves 1.3 Å towards the site, and then has 1 Cd at 2.97 Å, 3 Se at 3.01 to 3.06 Å and 2 Mg at 3.39 Å.", "These energies put the crystal 26 meV per atom above its competing phases of other formulas, which is within the functional's error, so it is taken as level with them, which narrows the chemical potentials' range or fixes them.", "The following capture's numbers are only for information, and aren't settled, since one of its two states is never stable. At a charge of +1 the defect can capture a hole from the valence-band top, which frees 1.31 eV. The atoms then move, by 16.2 amu^½ Å in mass-weighted distance, and give 1.16 eV to phonons, so the emission peaks at 0.15 eV. Of that relaxation, 0.12 eV is the correction for the cell's size, mostly for the ions' polarisation beyond it. The motion and its forces are only those within the cell. By the forces that set off that motion, the phonons' mean energy is 11 meV, and so the Huang–Rhys factor is 105. That makes the band 0.27 eV wide at half its height in the cold, and 0.58 eV at 300 K. The two states' parabolas cross 0.00 eV up, which is the classical barrier to capture without light. Any error in HSE06's gap passes into these energies. This capture is at the level (+2/+1), 1.31 eV above the valence-band top and 0.67 eV below the conduction-band bottom. That isn't among the levels above, since the state at a charge of +1 misses being stable by 0.40 eV where it comes nearest. In that state the electron traps itself. 38% of its orbital is on one Hg, with 40% in all on three Se nearby. The Hg's 3 bonds to Se, of 2.58 Å, lengthen by 0.22 Å. The Hg moves 1.07 Å relative to those neighbours.", "No run was made at a negative charge, since the search stops where PBEsol shows no level of the defect's own for more electrons, so such a state isn't ruled out.", "With the Fermi level at the valence-band top, the formation energy is 1.56 eV at a charge of +1. By these runs that charge is never stable."]}, "run_times": {"this_property": ["Our DFT code, r²SCAN single point, 2 runs (8 atoms): 9 s (75 k-points) and 14 s (200 k-points) on 4 vCPUs (AMD EPYC).", "Our DFT code, r²SCAN single point with band energies, 2 runs (8 atoms, 75 k-points): 8 s (bands at 3 k-points) and 26 s (bands at 49 k-points) on 4 vCPUs (AMD EPYC).", "Our DFT code, HSE06 single point with band energies (8 atoms, 75 k-points, bands at 1 k-point): 48 s on 16 vCPUs (AMD EPYC).", "Our DFT code, r²SCAN single point with band energies (8 atoms, 5×5×5 k-mesh, bands at 4 k-points): 7 s on 4 vCPUs (Intel Xeon 6975P-C).", "Our DFT code, r²SCAN DFPT Γ-point phonons, permittivity and Born charges with their ground state (8 atoms, 75 k-points, 7×7×7 k-mesh for the density and further k-points of its own for the field's response): 2.9 min on 4 vCPUs (Intel Xeon Platinum 8488C).", "pydefect, finite-size charge corrections, 10 runs: 2 to 3 s each on 4 vCPUs, summing to 24 s.", "Its runs, timed or not, include those on the perfect crystal, and any on an element, but not those behind its hull of competing phases."]}}